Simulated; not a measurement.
{"formula": "Mn3AsO8", "space_group": "P6_3mc", "property": "electric field gradients and quadrupole couplings", "method": {"name": "r²SCAN+U (U = 1.7 eV on Mn)", "program": "dft", "known_error": "In our tests on 74 crystals, none a known magnet or with a U, 83 quadrupole couplings lay typically 10% from the measured ones, but small ones can be far off, and in four salts with nearly degenerate d orbitals Fe's Mössbauer splittings were mostly 1.6 to 3 times too large."}, "notes": ["The gradients are for atoms at rest. Vzz is the tensor's principal value of largest size. A coupling is the size of eQVzz/h, for the isotope's tabulated quadrupole moment Q (Stone, IAEA, INDC(NDS)-0833, 2021). A site's number counts its element's sites in the structure's order.", "The gradients are those of the magnetic state, whose order, uneven filling of the orbitals or slight distortion can give a site a gradient or an asymmetry that the structure's symmetry forbids. Where it makes a site's atoms differ, the largest is given. An NQR line leaves out the hyperfine field of that order, which would split it.", "The remaining notes are on the crystal's structure and ground state.", "r²SCAN+U can choose the wrong magnetic order, or give one to a crystal that really has none."], "caution": "Some of these results are doubtful; see the notes after them.", "values": {"sites": {"Mn": {"Vzz_1e21_V_per_m2": 1.87, "asymmetry": 0.87, "isotope": "55Mn", "quadrupole_coupling_size_MHz": 15.0, "highest_NQR_line_MHz": 4.04}, "As": {"Vzz_1e21_V_per_m2": -1.31, "asymmetry": 0.0, "Vzz_axis": "along c", "isotope": "75As", "quadrupole_coupling_size_MHz": 9.83, "highest_NQR_line_MHz": 4.91}, "O1": {"Vzz_1e21_V_per_m2": -4.22, "asymmetry": 0.0, "isotope": "17O", "quadrupole_coupling_size_MHz": 2.61, "highest_NQR_line_MHz": 0.783}, "O2": {"Vzz_1e21_V_per_m2": -3.48, "asymmetry": 0.0, "isotope": "17O", "quadrupole_coupling_size_MHz": 2.15, "highest_NQR_line_MHz": 0.646}, "O3": {"Vzz_1e21_V_per_m2": -12.0, "asymmetry": 0.98, "isotope": "17O", "quadrupole_coupling_size_MHz": 7.41, "highest_NQR_line_MHz": 1.97}, "O4": {"Vzz_1e21_V_per_m2": -6.66, "asymmetry": 0.73, "isotope": "17O", "quadrupole_coupling_size_MHz": 4.12, "highest_NQR_line_MHz": 1.14}}}, "structure": {"cell": {"a": 5.759, "c": 8.651}, "sites": [["Mn", "6c", 0.1684, 0.8316, 0], ["As", "2b", "1/3", "2/3", 0.2794], ["O", "2a", 0, 0, 0.0987], ["O", "2b", "1/3", "2/3", 0.894], ["O", "6c", 0.1765, 0.8235, 0.3873], ["O", "6c", 0.4769, 0.5231, 0.1394]], "relaxed_in": "r²SCAN+U (U = 1.7 eV on Mn)", "starting_structure": "a calculated one from the Alexandria database"}, "ground_state": {"method": "r²SCAN+U", "program": "dft", "energy_above_hull_meV_per_atom": 98, "magnetic_order": "ferromagnetic"}, "notes_on_the_results": {"notes": ["By Löwdin's projections, As's p orbital along the axis of Vzz holds 0.68 electrons, and the two across it 0.65 each on average. These counts move charge from anions to cations, so they compare only between sites with like neighbours, and to about 0.03 electron. In our tests an imbalance of under 0.2 electron followed the gradient poorly.", "At Mn, O1, O2, O3 and O4, a coarser mesh of k-points may change the gradient by up to a quarter, or by 0.04 × 10²¹ V/m² where it is small.", "Where the asymmetry is near 1, Vzz's sign and axis say little.", "The remaining notes are on the crystal's structure and ground state.", "The electrons with a U may settle in several states, and this is the lowest that a search found in this cell.", "The ground state's Fermi level lies about 0.5 eV above a gap of about 1.3 eV, with 2 electrons between them for every 24 atoms.", "The crystal comes out as a metal with its U, which suits insulators: a U favours moments, and an order of charges or orbitals that would open a gap can be missed."]}, "run_times": {"this_property": ["r²SCAN+U single point with electric field gradients, 2 runs (24 atoms, spin-polarised): 66 s (486 k-points) and 1.7 min (968 k-points) on 16 vCPUs (AMD EPYC).", "r²SCAN+U single point (24 atoms, 486 k-points, spin-polarised): 83 s on 16 vCPUs (AMD EPYC).", "Together these used 67 vCPU-minutes."]}}